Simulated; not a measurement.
{"material": "Hf₃Rh₅ on CdS(10-10)", "family": "metallic compounds on III–V and II–VI semiconductors", "design": {"semiconductor": "CdS", "face": "(10-10)", "contact": "Hf3Rh5"}, "name": "Hf₃Rh₅ on CdS(10-10)", "semiconductor": "CdS", "semiconductor_face": "(10-10)", "contact": "Hf3Rh5", "contact_structure": "relaxed from COD 1523697", "contact_space_group": "Pbam", "spin": "none, so any magnetic order is left out", "terminating_element": null, "segregated_element": null, "method": "Periodic cells of alternating semiconductor and contact, each with two interfaces and its own orientation of the contact, which takes the strain. The learned potential PET-MAD chose each cell's endings and arrangement. Our DFT code then relaxed all but the semiconductor's middle in r²SCAN (PAW, 480 eV). A barrier joins r²SCAN's Fermi level to the bulk's HSE06 band edges through the electrostatic potential in that middle, with spin–orbit coupling in the valence edge. It and the interface energy are means of the cell's two interfaces. The interface energy is against the bulk semiconductor and the strained contact, whose strain energy is the learned potential's, at the chemical potentials given, which are in the middle of any range that is left free, and against the pure element for any added atoms. That with no reservoir has each cell at the potentials that favour it least, of those that the two crystals allow. A relaxation has settled once its forces are under 0.12 eV/Å and the next step promises under 0.03 eV, or once they are under 0.35 eV/Å and two steps have gained under 0.03 eV.", "check_against_measurements": {"summary": "This method failed its comparison with measurements on such contacts. Against 47 published barriers of cleanly laid contacts on III–V crystals, nearly all pure metals and two on an antimony-covered face, it was 0.30 eV off (root mean square), and 0.19 eV too low on average. The difference between two contacts on one crystal was 0.22 eV off, which is worse than the 0.17 eV of predicting none, though the difference between two semiconductors under one metal did beat that. These compounds, the ordered alloys and interface energies are unchecked. So these values are this method's, and aren't known to be a real contact's.", "properties": {}}, "notes": ["with one cell, the barrier is that of the arrangement found, and another search could give a different one", "every interface is clean and at 0 K; the search lets the outer 3 to 4 Å of each crystal mix, which for a reactive metal can take up most or all of the contact, as that may be only 11 Å thick", "the search is short and can miss the lowest arrangement, and the barriers have no image lowering or band bending", "the k-mesh is shifted to leave out the zone's centre, so states at a band's very edge aren't sampled; a negative barrier means that the Fermi level lies in the band, and its size is rough", "VASP supplied the band edges' small steps from the k-mesh to the true extrema, and the spin–orbit shift", "the comparison with measurements above has no II–VI crystal; in a separate one, electron barriers on ZnS, ZnTe and CdTe were nearly 0.4 eV too low"], "caution": "Some of these results are doubtful; see the notes after them.", "electron_barrier_eV": 0.2, "hole_barrier_eV": 1.96, "hse06_band_gap_eV": 2.16, "interface_energy_J_per_m2": 0.59, "interface_energy_with_no_reservoir_J_per_m2": 1.47, "values_are": "means over the cells", "cells_without_a_result": 0, "barrier_standard_error_eV": 0.16, "barrier_standard_error_is": "from the difference between a cell's two interfaces", "chemical_potentials_against_the_elements_eV": {"Cd": -0.81, "S": -0.81, "Hf": -1.26, "Rh": -0.76}, "cells": [{"contact_face": "(010)", "contact_strains_percent": [0.8, -5.7], "area_angstrom2": 113.1, "formula": "Cd57Hf60Rh90S63", "electron_barrier_eV": 0.2, "hole_barrier_eV": 1.96, "interface_energy_J_per_m2": 0.59, "rough_electron_barriers_at_the_semiconductors_upper_and_lower_faces_from_the_field_in_its_middle_eV": [0.04, 0.37], "depth_of_the_deepest_atom_whose_bonding_differs_from_the_bulks_angstrom": 4.0, "k_mesh": [4, 2, 1], "largest_force_eV_per_angstrom": 0.029, "relaxation_settled": true, "thickest_mixed_layer_angstrom": 0.3, "contact_atoms": 150, "contact_atoms_over_3.6_angstrom_from_the_semiconductors": 116, "structure_from_the_learned_potential": {"lattice_angstrom": [[0.0, 6.778, 0.0], [-16.681, 0.0, 0.0], [-3.773, -1.122, 47.719]], "species": ["Hf", "Hf", "Hf", "Hf", "Hf", "Rh", "Rh", "Rh", "Rh", "Rh", "Hf", "Rh", "Rh", "Hf", "Rh", "Rh", "Hf", "Rh", "Hf", "Hf", "Rh", "Rh", "Rh", "Rh", "Rh", "Hf", "Hf", "Hf", "Hf", "Hf", "Cd", "S", "Cd", "S", "S", "S", "S", "S", "Cd", "Cd", "S", "S", "Cd", "S", "S", "S", "S", "Cd", "Cd", "S", "Cd", "Cd", "Cd", "S", "Cd", "S", "Cd", "S", "Cd", "S", "Cd", "S", "Cd", "S", "Cd", "S", "Cd", "S", "Cd", "S", "Cd", "S", "Cd", "S", "Cd", "S", "Cd", "S", "Cd", "S", "Cd", "S", "Cd", "S", "Cd", "S", "Cd", "S", "Cd", "S", "Cd", "S", "Cd", "S", "Cd", "S", "Cd", "S", "Cd", "S", "Cd", "S", "Cd", "S", "Cd", "S", "Cd", "S", "Cd", "S", "Cd", "S", "Cd", "S", "Cd", "S", "Cd", "Cd", "Cd", "S", "Cd", "S", "S", "S", "S", "S", "Cd", "Cd", "Cd", "S", "S", "Cd", "Cd", "Cd", "S", "Cd", "S", "S", "Cd", "S", "S", "S", "Cd", "S", "Cd", "S", "Cd", "S", "Cd", "Hf", "S", "Hf", "Hf", "Hf", "Hf", "Rh", "Rh", "Rh", "Rh", "Rh", "Rh", "Hf", "Hf", "Hf", "Rh", "Rh", "Hf", "Hf", "Rh", "Rh", "Rh", "Rh", "Rh", "Rh", "Rh", "Hf", "Hf", "Hf", "Hf", "Hf", "Rh", "Rh", "Rh", "Rh", "Rh", "Rh", "Rh", "Rh", "Rh", "Rh", "Hf", "Hf", "Hf", "Hf", "Hf", "Rh", "Rh", "Rh", "Rh", "Rh", "Rh", "Rh", "Rh", "Rh", "Rh", "Hf", "Hf", "Hf", "Hf", "Hf", "Rh", "Rh", "Rh", "Rh", "Rh", "Hf", "Hf", "Hf", "Hf", "Hf", "Rh", "Rh", "Rh", "Rh", "Rh", "Rh", "Rh", "Rh", "Rh", "Rh", "Hf", "Hf", "Hf", "Hf", "Hf", "Rh", "Rh", "Rh", "Rh", "Rh", "Hf", "Hf", "Hf", "Hf", "Hf", "Rh", "Rh", "Rh", "Rh", "Rh", "Rh", "Rh", "Rh", "Rh", "Rh", "Hf", "Hf", "Hf", "Hf", "Hf", "Rh", "Rh", "Rh", "Rh", "Rh", "Rh", "Rh", "Rh", "Rh", "Rh"], "cartesian_positions_angstrom": [[-12.167, 2.074, -15.848], [-8.854, 4.813, -15.834], [-15.509, 6.09, -15.822], [-2.192, 3.399, -15.734], [-5.4, 0.835, -15.719], [-10.604, 0.08, -15.471], [-13.858, 4.179, -15.43], [-3.947, 5.5, -15.364], [-0.556, 1.408, -15.398], [-7.097, 2.971, -15.364], [-8.292, 0.838, -14.402], [-13.288, 0.058, -14.319], [-6.668, 5.519, -14.252], [-14.952, 2.068, -14.295], [-9.973, 2.824, -14.304], [-16.594, 4.051, -14.228], [-1.703, 6.15, -14.182], [-3.241, 1.475, -14.056], [-11.756, 4.876, -13.958], [-4.918, 3.705, -13.682], [-9.477, 5.669, -13.209], [-16.094, 6.736, -13.161], [-6.007, 1.454, -13.134], [-12.607, 2.505, -13.162], [-2.349, 4.036, -12.897], [-8.124, 3.44, -12.598], [-0.914, 1.961, -12.328], [-10.703, 0.964, -12.222], [-14.983, 4.405, -12.142], [-4.015, 0.244, -11.786], [-7.102, 6.304, -11.611], [-12.56, 4.314, -11.559], [-13.888, 0.794, -11.544], [-4.027, 4.575, -11.367], [-9.157, 5.055, -10.928], [-8.806, 1.822, -10.812], [-15.929, 6.185, -10.768], [-15.892, 2.715, -10.631], [-5.964, 2.956, -10.445], [-1.317, 4.463, -10.354], [-2.252, 1.117, -10.332], [-11.845, 0.768, -9.973], [-10.911, 3.239, -9.84], [-5.561, 0.502, -9.851], [-6.257, 4.004, -8.021], [-2.033, 4.379, -7.929], [-14.58, 4.25, -7.944], [-10.565, -0.11, -7.864], [-2.116, 0.158, -7.866], [-10.466, 4.157, -7.602], [-6.254, 6.504, -7.527], [-14.637, 6.61, -7.374], [-8.267, 3.285, -6.605], [-8.417, 0.719, -6.699], [-4.144, 3.452, -6.679], [-4.17, 0.874, -6.576], [-16.614, 3.536, -6.677], [-16.734, 0.95, -6.625], [-12.697, 3.421, -6.571], [-12.538, 0.88, -6.549], [-4.17, 0.003, -4.214], [-4.17, 4.226, -4.214], [-16.681, 0.003, -4.214], [-16.681, 4.226, -4.214], [-12.511, 0.003, -4.214], [-12.511, 4.226, -4.214], [-8.341, 0.003, -4.214], [-8.341, 4.226, -4.214], [-6.256, 3.392, -3.01], [-6.256, 0.837, -3.01], [-2.085, 3.392, -3.01], [-2.085, 0.837, -3.01], [-14.596, 3.392, -3.01], [-14.596, 0.837, -3.01], [-10.426, 3.392, -3.01], [-10.426, 0.837, -3.01], [-2.085, 0.003, -0.602], [-2.085, 4.226, -0.602], [-14.596, 0.003, -0.602], [-14.596, 4.226, -0.602], [-10.426, 0.003, -0.602], [-10.426, 4.226, -0.602], [-6.256, 0.003, -0.602], [-6.256, 4.226, -0.602], [-4.17, 3.392, 0.602], [-4.17, 0.837, 0.602], [-16.681, 3.392, 0.602], [-16.681, 0.837, 0.602], [-12.511, 3.392, 0.602], [-12.511, 0.837, 0.602], [-8.341, 3.392, 0.602], [-8.341, 0.837, 0.602], [-16.681, 0.003, 3.01], [-16.681, 4.226, 3.01], [-12.511, 0.003, 3.01], [-12.511, 4.226, 3.01], [-8.341, 0.003, 3.01], [-8.341, 4.226, 3.01], [-4.17, 0.003, 3.01], [-4.17, 4.226, 3.01], [-2.085, 3.392, 4.214], [-2.085, 0.837, 4.214], [-14.596, 3.392, 4.214], [-14.596, 0.837, 4.214], [-10.426, 3.392, 4.214], [-10.426, 0.837, 4.214], [-6.256, 3.392, 4.214], [-6.256, 0.837, 4.214], [-14.57, -0.014, 6.61], [-14.537, 4.204, 6.635], [-10.408, -0.02, 6.594], [-10.412, 4.198, 6.619], [-6.311, 0.04, 6.635], [-6.332, 4.252, 6.62], [-2.09, 0.057, 6.604], [-2.064, 4.286, 6.574], [-4.178, 3.469, 7.682], [-12.455, 3.293, 7.779], [-0.003, 3.428, 7.726], [-4.178, 0.926, 7.748], [-8.369, 3.334, 7.841], [0.013, 0.867, 7.815], [-12.482, 0.732, 7.898], [-8.397, 0.781, 7.938], [-4.114, 4.46, 10.023], [-16.639, 4.287, 10.128], [-4.113, 0.243, 10.186], [-0.112, 0.086, 10.202], [-12.426, 6.515, 10.229], [-12.375, 3.979, 10.254], [-8.458, 4.161, 10.276], [-8.476, 6.73, 10.386], [-14.593, 3.081, 10.995], [-6.185, 3.559, 11.185], [-6.303, 1.004, 11.234], [-2.112, 3.655, 11.333], [-14.54, 0.515, 11.43], [-2.104, 1.104, 11.546], [-10.359, 3.219, 11.711], [-10.543, 0.618, 11.911], [-4.834, 4.09, 13.398], [-8.134, 5.27, 13.474], [-15.922, 5.982, 13.479], [-14.936, 3.285, 13.529], [-6.044, 0.091, 13.584], [-1.589, 4.883, 13.634], [-13.19, 0.9, 13.908], [-11.251, 4.152, 14.034], [-2.766, 1.595, 14.063], [-10.063, 6.578, 14.395], [-8.494, 1.78, 14.812], [-6.313, 3.153, 15.14], [-3.54, 5.489, 15.171], [-13.462, 4.358, 15.262], [-16.265, 1.985, 15.347], [-11.379, 2.109, 15.592], [-1.557, 3.568, 15.675], [-4.791, 0.923, 15.8], [-8.109, 4.965, 15.804], [-14.75, 6.512, 15.798], [-11.975, 6.396, 16.698], [-7.186, 0.33, 16.685], [-0.392, 5.732, 16.644], [-10.427, 4.375, 16.711], [-2.003, 0.923, 16.732], [-5.424, 4.976, 16.974], [-13.589, 1.716, 16.976], [-3.729, 2.96, 17.018], [-15.367, 3.711, 17.067], [-8.804, 2.393, 17.087], [-2.602, 5.12, 17.984], [-12.598, 3.826, 18.059], [-16.0, 1.017, 18.036], [-6.045, 2.305, 18.073], [-9.32, 6.381, 18.091], [-10.908, 1.583, 18.494], [-4.272, 0.238, 18.489], [-0.944, 2.96, 18.484], [-14.218, 5.771, 18.51], [-7.602, 4.336, 18.532], [-0.028, 5.307, 19.356], [-13.373, 1.292, 19.566], [-6.722, 6.659, 19.451], [-3.388, 2.587, 19.571], [-10.068, 3.92, 19.466], [-15.062, 3.289, 19.824], [-11.713, 6.002, 19.715], [-5.049, 4.626, 19.79], [-1.706, 0.553, 19.685], [-8.38, 1.887, 19.813], [-12.567, 3.681, 20.795], [-9.264, 6.334, 20.773], [-2.562, 5.02, 20.75], [-15.945, 0.937, 20.772], [-5.922, 2.284, 20.796], [-14.316, 5.773, 21.226], [-10.971, 1.698, 21.231], [-4.3, 0.326, 21.216], [-0.969, 3.054, 21.215], [-7.641, 4.395, 21.25], [-13.729, 1.668, 22.421], [-10.39, 4.364, 22.418], [-3.719, 3.014, 22.421], [-0.386, 5.723, 22.38], [-7.062, 0.299, 22.392], [-15.395, 3.692, 22.443], [-12.059, 6.411, 22.414], [-5.387, 5.041, 22.436], [-2.054, 0.978, 22.4], [-8.725, 2.327, 22.456], [-13.131, 4.334, 23.626], [-9.811, 0.253, 23.635], [-3.123, 5.682, 23.613], [-16.485, 1.607, 23.615], [-6.465, 2.967, 23.641], [-14.86, 6.431, 24.051], [-11.519, 2.367, 24.068], [-4.854, 0.997, 24.057], [-1.515, 3.716, 24.05], [-8.186, 5.074, 24.071], [-15.722, 4.088, 25.123], [-12.383, 0.028, 25.11], [-5.712, 5.436, 25.124], [-2.382, 1.375, 25.096], [-9.043, 2.734, 25.149], [-14.048, 2.063, 25.288], [-10.705, 4.779, 25.295], [-4.05, 3.4, 25.294], [-0.711, 6.119, 25.268], [-7.372, 0.695, 25.294], [-13.18, 4.404, 26.344], [-9.839, 0.343, 26.358], [-3.191, 5.74, 26.335], [-16.53, 1.681, 26.335], [-6.525, 3.034, 26.364], [-14.807, 6.361, 26.764], [-11.452, 2.311, 26.785], [-4.81, 0.926, 26.783], [-1.475, 3.636, 26.767], [-8.125, 5.015, 26.794], [-13.719, 1.662, 27.964], [-10.374, 4.387, 27.996], [-3.73, 2.999, 27.988], [-0.39, 5.712, 27.957], [-7.056, 0.307, 28.016], [-15.397, 3.687, 27.989], [-12.044, 6.42, 27.974], [-5.394, 5.04, 27.993], [-2.06, 0.969, 27.957], [-8.712, 2.349, 28.033], [-12.64, 3.742, 29.162], [-9.304, 6.459, 29.22], [-2.645, 5.078, 29.163], [-15.988, 1.018, 29.14], [-5.976, 2.381, 29.212], [-14.264, 5.686, 29.588], [-10.906, 1.659, 29.641], [-4.266, 0.252, 29.621], [-0.926, 2.966, 29.611], [-7.587, 4.355, 29.668], [-0.042, 5.304, 30.618], [-13.399, 1.254, 30.607], [-6.719, 6.705, 30.71], [-3.411, 2.582, 30.656], [-10.054, 3.994, 30.678], [-15.081, 3.276, 30.914], [-11.676, 6.031, 30.82], [-5.097, 4.602, 30.911], [-1.735, 0.543, 30.821], [-8.383, 1.995, 30.967]]}, "structure_relaxed_in_r2scan": {"lattice_angstrom": [[0.0, 6.778, 0.0], [-16.681, 0.0, 0.0], [-3.8, -1.106, 47.701]], "species": ["Hf", "Hf", "Hf", "Hf", "Hf", "Rh", "Rh", "Rh", "Rh", "Rh", "Hf", "Rh", "Rh", "Hf", "Rh", "Rh", "Hf", "Rh", "Hf", "Hf", "Rh", "Rh", "Rh", "Rh", "Rh", "Hf", "Hf", "Hf", "Hf", "Hf", "Cd", "S", "Cd", "S", "S", "S", "S", "S", "Cd", "Cd", "S", "S", "Cd", "S", "S", "S", "S", "Cd", "Cd", "S", "Cd", "Cd", "Cd", "S", "Cd", "S", "Cd", "S", "Cd", "S", "Cd", "S", "Cd", "S", "Cd", "S", "Cd", "S", "Cd", "S", "Cd", "S", "Cd", "S", "Cd", "S", "Cd", "S", "Cd", "S", "Cd", "S", "Cd", "S", "Cd", "S", "Cd", "S", "Cd", "S", "Cd", "S", "Cd", "S", "Cd", "S", "Cd", "S", "Cd", "S", "Cd", "S", "Cd", "S", "Cd", "S", "Cd", "S", "Cd", "S", "Cd", "S", "Cd", "S", "Cd", "S", "Cd", "Cd", "Cd", "S", "Cd", "S", "S", "S", "S", "S", "Cd", "Cd", "Cd", "S", "S", "Cd", "Cd", "Cd", "S", "Cd", "S", "S", "Cd", "S", "S", "S", "Cd", "S", "Cd", "S", "Cd", "S", "Cd", "Hf", "S", "Hf", "Hf", "Hf", "Hf", "Rh", "Rh", "Rh", "Rh", "Rh", "Rh", "Hf", "Hf", "Hf", "Rh", "Rh", "Hf", "Hf", "Rh", "Rh", "Rh", "Rh", "Rh", "Rh", "Rh", "Hf", "Hf", "Hf", "Hf", "Hf", "Rh", "Rh", "Rh", "Rh", "Rh", "Rh", "Rh", "Rh", "Rh", "Rh", "Hf", "Hf", "Hf", "Hf", "Hf", "Rh", "Rh", "Rh", "Rh", "Rh", "Rh", "Rh", "Rh", "Rh", "Rh", "Hf", "Hf", "Hf", "Hf", "Hf", "Rh", "Rh", "Rh", "Rh", "Rh", "Hf", "Hf", "Hf", "Hf", "Hf", "Rh", "Rh", "Rh", "Rh", "Rh", "Rh", "Rh", "Rh", "Rh", "Rh", "Hf", "Hf", "Hf", "Hf", "Hf", "Rh", "Rh", "Rh", "Rh", "Rh", "Hf", "Hf", "Hf", "Hf", "Hf", "Rh", "Rh", "Rh", "Rh", "Rh", "Rh", "Rh", "Rh", "Rh", "Rh", "Hf", "Hf", "Hf", "Hf", "Hf", "Rh", "Rh", "Rh", "Rh", "Rh", "Rh", "Rh", "Rh", "Rh", "Rh"], "cartesian_positions_angstrom": [[-12.15, 2.086, -15.849], [-8.844, 4.802, -15.824], [-15.482, 6.094, -15.838], [-2.181, 3.4, -15.733], [-5.399, 0.806, -15.722], [-10.618, 0.053, -15.484], [-13.818, 4.194, -15.414], [-3.943, 5.456, -15.345], [-0.546, 1.421, -15.4], [-7.049, 2.992, -15.358], [-8.3, 0.864, -14.463], [-13.258, 0.058, -14.356], [-6.65, 5.538, -14.262], [-14.94, 2.057, -14.303], [-9.999, 2.834, -14.323], [-16.57, 4.055, -14.276], [-1.676, 6.147, -14.197], [-3.243, 1.476, -14.1], [-11.754, 4.891, -13.852], [-4.95, 3.696, -13.616], [-9.457, 5.71, -13.193], [-16.088, 6.737, -13.148], [-6.071, 1.461, -13.131], [-12.659, 2.505, -13.147], [-2.367, 4.075, -12.905], [-8.173, 3.391, -12.559], [-0.963, 1.964, -12.372], [-10.723, 0.988, -12.261], [-15.0, 4.342, -12.113], [-3.971, 0.164, -11.875], [-7.092, 6.254, -11.625], [-12.585, 4.305, -11.515], [-13.876, 0.763, -11.546], [-4.051, 4.518, -11.329], [-9.142, 5.042, -10.913], [-8.829, 1.809, -10.741], [-15.886, 6.161, -10.749], [-15.967, 2.693, -10.619], [-6.07, 2.979, -10.407], [-1.326, 4.467, -10.379], [-2.276, 1.08, -10.365], [-11.838, 0.782, -9.956], [-10.902, 3.23, -9.804], [-5.552, 0.534, -9.938], [-6.252, 4.028, -7.978], [-2.035, 4.387, -7.918], [-14.566, 4.246, -7.935], [-10.543, -0.081, -7.897], [-2.099, 0.168, -7.895], [-10.472, 4.186, -7.564], [-6.246, 6.547, -7.607], [-14.631, 6.634, -7.46], [-8.282, 3.283, -6.616], [-8.4, 0.724, -6.694], [-4.124, 3.441, -6.688], [-4.165, 0.87, -6.582], [-16.612, 3.535, -6.695], [-16.721, 0.955, -6.625], [-12.693, 3.403, -6.57], [-12.539, 0.872, -6.545], [-4.17, 0.003, -4.214], [-4.17, 4.226, -4.214], [-16.681, 0.003, -4.214], [-16.681, 4.226, -4.214], [-12.511, 0.003, -4.214], [-12.511, 4.226, -4.214], [-8.341, 0.003, -4.214], [-8.341, 4.226, -4.214], [-6.256, 3.392, -3.01], [-6.256, 0.837, -3.01], [-2.085, 3.392, -3.01], [-2.085, 0.837, -3.01], [-14.596, 3.392, -3.01], [-14.596, 0.837, -3.01], [-10.426, 3.392, -3.01], [-10.426, 0.837, -3.01], [-2.085, 0.003, -0.602], [-2.085, 4.226, -0.602], [-14.596, 0.003, -0.602], [-14.596, 4.226, -0.602], [-10.426, 0.003, -0.602], [-10.426, 4.226, -0.602], [-6.256, 0.003, -0.602], [-6.256, 4.226, -0.602], [-4.17, 3.392, 0.602], [-4.17, 0.837, 0.602], [-16.681, 3.392, 0.602], [-16.681, 0.837, 0.602], [-12.511, 3.392, 0.602], [-12.511, 0.837, 0.602], [-8.341, 3.392, 0.602], [-8.341, 0.837, 0.602], [-16.681, 0.003, 3.01], [-16.681, 4.226, 3.01], [-12.511, 0.003, 3.01], [-12.511, 4.226, 3.01], [-8.341, 0.003, 3.01], [-8.341, 4.226, 3.01], [-4.17, 0.003, 3.01], [-4.17, 4.226, 3.01], [-2.085, 3.392, 4.214], [-2.085, 0.837, 4.214], [-14.596, 3.392, 4.214], [-14.596, 0.837, 4.214], [-10.426, 3.392, 4.214], [-10.426, 0.837, 4.214], [-6.256, 3.392, 4.214], [-6.256, 0.837, 4.214], [-14.565, -0.01, 6.626], [-14.532, 4.21, 6.63], [-10.405, -0.017, 6.604], [-10.416, 4.205, 6.613], [-6.308, 0.037, 6.648], [-6.332, 4.253, 6.614], [-2.081, 0.059, 6.613], [-2.056, 4.294, 6.564], [-4.172, 3.477, 7.681], [-12.452, 3.315, 7.817], [0.001, 3.435, 7.74], [-4.172, 0.938, 7.736], [-8.373, 3.342, 7.856], [0.016, 0.881, 7.812], [-12.474, 0.757, 7.89], [-8.393, 0.792, 7.927], [-4.109, 4.471, 10.006], [-16.653, 4.307, 10.124], [-4.106, 0.248, 10.182], [-0.106, 0.104, 10.216], [-12.414, 6.574, 10.252], [-12.386, 4.029, 10.27], [-8.472, 4.186, 10.268], [-8.474, 6.758, 10.4], [-14.6, 3.123, 11.044], [-6.194, 3.581, 11.178], [-6.288, 1.028, 11.203], [-2.125, 3.65, 11.351], [-14.543, 0.566, 11.405], [-2.104, 1.109, 11.539], [-10.374, 3.249, 11.74], [-10.528, 0.665, 11.864], [-4.946, 4.166, 13.395], [-8.218, 5.419, 13.479], [-15.942, 5.971, 13.496], [-15.004, 3.331, 13.56], [-6.004, 0.074, 13.547], [-1.648, 4.906, 13.594], [-13.226, 0.928, 13.911], [-11.257, 4.187, 14.059], [-2.653, 1.478, 14.128], [-10.135, 6.664, 14.457], [-8.466, 1.793, 14.794], [-6.276, 3.098, 15.187], [-3.576, 5.45, 15.198], [-13.461, 4.351, 15.309], [-16.271, 1.979, 15.384], [-11.414, 2.112, 15.613], [-1.568, 3.567, 15.618], [-4.769, 0.908, 15.784], [-8.07, 4.928, 15.752], [-14.756, 6.503, 15.802], [-11.958, 6.392, 16.784], [-7.173, 0.298, 16.666], [-0.38, 5.698, 16.668], [-10.386, 4.365, 16.68], [-1.969, 0.919, 16.836], [-5.41, 4.964, 17.024], [-13.597, 1.701, 16.983], [-3.694, 2.936, 17.024], [-15.365, 3.717, 17.128], [-8.794, 2.381, 17.061], [-2.596, 5.12, 18.014], [-12.572, 3.831, 18.064], [-16.004, 1.022, 18.068], [-6.044, 2.3, 18.079], [-9.34, 6.402, 18.08], [-10.904, 1.619, 18.518], [-4.281, 0.237, 18.507], [-0.942, 2.963, 18.525], [-14.22, 5.766, 18.531], [-7.619, 4.332, 18.542], [-0.027, 5.299, 19.39], [-13.368, 1.286, 19.555], [-6.735, 6.641, 19.436], [-3.39, 2.578, 19.57], [-10.076, 3.943, 19.487], [-15.043, 3.275, 19.851], [-11.715, 6.006, 19.764], [-5.052, 4.606, 19.813], [-1.699, 0.546, 19.731], [-8.373, 1.896, 19.796], [-12.575, 3.678, 20.82], [-9.257, 6.352, 20.781], [-2.584, 5.008, 20.772], [-15.937, 0.944, 20.797], [-5.927, 2.279, 20.81], [-14.321, 5.775, 21.231], [-10.964, 1.705, 21.227], [-4.311, 0.325, 21.216], [-0.966, 3.06, 21.224], [-7.647, 4.4, 21.248], [-13.729, 1.663, 22.426], [-10.382, 4.361, 22.418], [-3.723, 3.001, 22.437], [-0.391, 5.718, 22.378], [-7.06, 0.29, 22.401], [-15.397, 3.692, 22.458], [-12.055, 6.41, 22.424], [-5.39, 5.029, 22.442], [-2.06, 0.97, 22.407], [-8.721, 2.321, 22.455], [-13.125, 4.321, 23.631], [-9.8, 0.239, 23.64], [-3.128, 5.662, 23.621], [-16.485, 1.59, 23.621], [-6.464, 2.947, 23.653], [-14.852, 6.422, 24.055], [-11.509, 2.357, 24.067], [-4.852, 0.981, 24.061], [-1.509, 3.703, 24.057], [-8.182, 5.058, 24.074], [-15.719, 4.077, 25.112], [-12.375, 0.02, 25.096], [-5.712, 5.422, 25.113], [-2.382, 1.366, 25.084], [-9.038, 2.722, 25.135], [-14.044, 2.051, 25.287], [-10.706, 4.762, 25.301], [-4.054, 3.386, 25.308], [-0.711, 6.107, 25.275], [-7.372, 0.678, 25.304], [-13.177, 4.386, 26.339], [-9.834, 0.327, 26.352], [-3.183, 5.728, 26.333], [-16.52, 1.671, 26.331], [-6.525, 3.018, 26.363], [-14.798, 6.348, 26.749], [-11.45, 2.292, 26.772], [-4.812, 0.907, 26.775], [-1.473, 3.619, 26.754], [-8.129, 4.997, 26.788], [-13.718, 1.658, 27.955], [-10.377, 4.376, 27.992], [-3.732, 2.996, 27.975], [-0.385, 5.707, 27.947], [-7.063, 0.302, 28.01], [-15.396, 3.681, 27.979], [-12.045, 6.409, 27.948], [-5.404, 5.036, 27.99], [-2.058, 0.963, 27.941], [-8.716, 2.336, 28.031], [-12.645, 3.733, 29.156], [-9.303, 6.452, 29.214], [-2.646, 5.079, 29.146], [-15.984, 1.026, 29.132], [-5.978, 2.38, 29.205], [-14.252, 5.692, 29.563], [-10.916, 1.65, 29.629], [-4.263, 0.258, 29.594], [-0.927, 2.969, 29.6], [-7.589, 4.344, 29.661], [-0.038, 5.319, 30.578], [-13.398, 1.258, 30.6], [-6.718, 6.685, 30.67], [-3.399, 2.58, 30.62], [-10.051, 3.993, 30.666], [-15.091, 3.291, 30.917], [-11.695, 6.027, 30.767], [-5.088, 4.603, 30.895], [-1.74, 0.552, 30.8], [-8.392, 1.974, 30.976]]}}], "notes_on_the_results": {"notes": ["in cell 1 the two interfaces together are rich in the semiconductor's anions, as the search could choose among a face's endings and add atoms; a real contact with fewer to draw on could have another barrier", "at electron barriers under 0.18 eV the Fermi level is inside r²SCAN's own conduction band, whose electrons may hold the barrier up", "the search could add or remove atoms at the chemical potentials given, as if from a reservoir, and the interface energy includes what that gained; had the two crystals been their only source, with pure elements left over, the same cells would give 1.47 J/m², or less if those elements reacted in turn", "the calculated gap is 0.2 to 0.4 eV narrower than the measured one"]}, "run_times": ["structure search with the learned potential PET-MAD (270 atoms): 1,230 s on 16 vCPUs (AMD EPYC).", "r²SCAN relaxation in our DFT code (270 atoms): 791 s on 60 vCPUs (AMD EPYC).", "r²SCAN single point in our DFT code (270 atoms): 1,134 s on 60 vCPUs (AMD EPYC)."]}